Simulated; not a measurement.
{"formula": "TlPb2PuCl8", "space_group": "P2/m", "property": "magnetic ground state among collinear orders", "method": {"name": "r²SCAN+U (U = 1 eV on Pu)", "program": "dft", "known_error": "Our tests don't give its error for the magnetic order of a compound of Np or Pu, and it can choose the wrong order, or give one to a crystal that really has none."}, "notes": ["The moments are spins alone, and a site's is that within a sphere whose radius is about 0.4 of its atom's shortest bond.", "The values with spin–orbit coupling rest on a further run, with no atom moved and the spins started along c. All the others leave it out. A small change in an actinide's spin doesn't show that the coupling matters little.", "The moments on plutonium are the spins alone, without the orbital moment, which opposes the spin and is usually as large or larger. The real moments on plutonium, and their order, may be quite different, or they may vanish. With five 5f electrons plutonium's real moment is about 1 μB at most, and with six it is zero, so a larger spin here doesn't mean a larger real moment.", "Without spin–orbit coupling, the gap in r²SCAN+U of a compound of Pb, Bi or Po can be far wider than the real one, as it is in PbTe and Bi₂Te₃.", "With spin–orbit coupling a gap in r²SCAN+U is usually too narrow, so it needn't be nearer the real one than the gap without."], "caution": "Some of these results are doubtful; see the notes after them.", "structure": {"cell": {"a": 6.641, "b": 8.926, "c": 6.745, "beta": 90.76}, "sites": [["Tl", "1a", 0, 0, 0], ["Pb", "2l", 0.5, 0.2471, 0.5], ["Pu", "1b", 0, 0.5, 0], ["Cl", "2m", 0.2686, 0, 0.6236], ["Cl", "2n", 0.2437, 0.5, 0.6676], ["Cl", "4o", 0.2462, 0.282, 0.1487]], "relaxed_in": "r²SCAN+U (U = 1 eV on Pu)", "starting_structure": "a calculated one from the Alexandria database"}, "values": {"magnetic_order": "ferromagnetic", "kind_of_order_is_decided_in_this_method": false, "net_moment_μB_per_formula_unit": 5.0, "magnetisation_T": 0.15, "site_moments_μB": {"Pu": 4.72}, "with_spin_orbit": {"sizes_of_spin_moments_μB": {"Pu": 4.56}, "net_spin_moment_μB_per_formula_unit": 4.86}, "without_it_on_the_same_k_points": {"sizes_of_spin_moments_μB": {"Pu": 4.72}, "net_spin_moment_μB_per_formula_unit": 5.0}, "list_of_orders": [{"order": "spins opposed in all of the Pu–Pu pairs at 6.64 Å, all at 6.74 Å and none at 8.93 Å", "energy_meV_per_magnetic_atom": -0.3}, {"order": "spins opposed in none of the Pu–Pu pairs at 6.64 Å, none at 6.74 Å and half at 8.93 Å", "energy_meV_per_magnetic_atom": 0.0}, {"order": "parallel spins", "energy_meV_per_magnetic_atom": 0}, {"order": "spins opposed in all of the Pu–Pu pairs at 6.64 Å, all at 6.74 Å and all at 8.93 Å", "energy_meV_per_magnetic_atom": 0.0}]}, "ground_state": {"method": "r²SCAN+U", "program": "dft", "energy_above_hull_meV_per_atom": 58}, "notes_on_the_results": {"notes": ["By their coarse meshes of k-points, the list's energies can be several meV off.", "The lowest orders that were compared lie within 1 meV per magnetic atom of each other, so in this method the crystal would order only below about 10 K, if at all, unless other pairs of spins couple more strongly.", "The magnetic order is undecided, since the lowest states are too close to rank with confidence. One of them has opposed spins and no net moment, and the values are for another.", "This is the lowest state found from nine collinear starts. The list's distances and energies, per Pu, are from rougher runs with fewer k-points, on the structure relaxed from parallel spins. With the full k-points, and relaxed only where that promised a gain, the best other state lies within 0.1 meV per Pu of it. The list leaves out further states, from +0.1 up.", "The electrons with a U may settle in several states, and this is the lowest that a search found in this cell."]}}